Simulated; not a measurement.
{"property": "migration barrier of a dopant or an impurity", "host": "Ge", "host_structure": "diamond-cubic", "guest": "Ag", "defect": "interstitial Ag", "charge": 1, "unpaired_electrons": 0, "choice_of_charge": "A rough first look in r²SCAN tried the charges +2, +1 and 0, and set aside +2 and 0, for which it had no lowest form that held its carriers. This one was taken as the only one left. It needn't be the stable one at a given Fermi level.", "definition": "The highest point of the lowest path that was found on which the guest can travel without end in at least one direction, counted from the defect's lowest form (a form is a relaxed local minimum), at a fixed charge and spin. As for diffusion in equilibrium, the path needn't pass through that form, though a guest that starts there has to get out of it first. The guest may take a host atom's site while that atom stays beside it (within 3.3 Å for the lowest form, unless the path has a lower one, and about 4.7 Å on the way, or 0.3 Å more in the larger cell). It leaves out the energy to form the defect, and any trapping at others.", "method": "Plane-wave PAW DFT in our DFT code, on the host's r²SCAN lattice, with the supercell fixed and all atoms free. Forms were relaxed from many starts and joined by climbing-image elastic bands, in r²SCAN at 420 eV, in 64 sites with 2×2×2 k-points. The search then went on from its low forms and hops in 216 sites with one mean-value k-point. In all it took 33 relaxations and 9 bands in r²SCAN. r²SCAN's barrier is from single points on the deciding structures, at 520 eV with 2×2×2 k-points. HSE06's adds to each of those the change from r²SCAN to HSE06 in the 64-site cell, where both relaxed the forms and the bands. HSE06 had no search of its own. The barrier has no spin polarisation. Single points at 420 eV, with the searches' k-points, then tested the lowest form and the highest saddle against r²SCAN's triplet and, if that lay under 2.5 eV above, against a start with opposite spins. Warnings about magnetism can come from those. A charged cell has a uniform background, and no correction, which would nearly cancel in a barrier. There is no zero-point, thermal, spin–orbit or added dispersion term.", "known_errors": "Against measured barriers of interstitials, r²SCAN missed 13 in covalent semiconductors, mostly silicon, by 0.11 eV on average (at worst 0.75 too low); 5 of H, Li and He in TiO₂, SnO₂ and In₂O₃ by 0.42 eV on average (at worst 1.15 too low); and 10 loosely measured ones, most in nitrides, by 0.43 eV on average (at worst 1.15 too low). HSE06 did about as well. None was of a halogen or in HfO₂, ZrO₂ or Al₂O₃, and a measured barrier can include trapping or be along a harder direction. The search can miss a lower form or path. A second one, with other random starts and twice the effort, moved 3 of 97 barriers by over 0.1 eV. VASP, on the same structures, came within 0.02 eV of 18 r²SCAN barriers of closed-shell defects in hosts with a gap, on average, and 0.11 at worst.", "migration_barrier_eV": {"r2SCAN": 0.25, "HSE06": 0.32}, "r2SCAN_barrier_is_for_travel": "in all three dimensions", "directions": {"about": "These are r²SCAN's as relaxed, and those by extent count from form A. Directions and planes are in the conventional cell, and stand for their equivalents, which together may span more dimensions than one path does. All but the lowest had a lighter search, and so are upper bounds.", "r2SCAN_barriers_by_extent_of_travel_eV": {"in all three dimensions": 0.24}}, "path": {"about": "Structures and energies here are r²SCAN's as relaxed, before the final single points, and energies count from form A. A letter stands for all of a form's copies by symmetry, and a hop may be taken either way. Up to five of the lowest forms are listed, with those on the path. Other atoms than those named may lie well off their sites.", "forms": {"A": {"r2SCAN_energy_eV": 0.0, "is": "Ag between the sites. Nearest to the guest are 4 Ge at 2.59 to 2.60 Å and 6 Ge at 2.88 to 2.91 Å."}}, "hops": [{"hop": 1, "between": ["A", "A"], "largest_moves": "Ag by 2.4 Å", "r2SCAN_energies_along_it_eV": [0.0, 0.13, 0.24, 0.19, 0.06, 0.0], "is_the_highest": true}], "a_sequence_of_hops_that_repeats": [1], "at_the_highest_saddle": "Nearest to the guest are 6 Ge at 2.54 to 2.55 Å."}, "r2SCAN_as_relaxed_by_sites_in_the_supercell_eV": {"64": 0.24, "216": 0.24, "64, for the larger cell's form and saddle": 0.24}, "structures": {"about": "The cells are the host's r²SCAN ones. The atoms are those within 4.5 Å of the guest, in Å from it, as r²SCAN relaxed them. The saddle needn't lie beside the lowest form.", "space_group": "Fd-3m (227)", "conventional_cell_ang": [[5.675, 0.0, 0.0], [0.0, 5.675, 0.0], [0.0, 0.0, 5.675]], "supercell_ang": [[0.0, -17.025, 0.0], [-17.025, 0.0, 0.0], [0.0, 0.0, -17.025]], "lowest_form": ["Ag 0.00 0.00 0.00", "Ge -1.49 1.50 -1.50", "Ge -1.48 -1.51 1.51", "Ge 1.51 -1.51 -1.48", "Ge 1.51 1.49 1.51", "Ge -2.88 -0.01 0.01", "Ge 0.01 -0.01 -2.88", "Ge 0.01 2.89 0.01", "Ge 0.01 -2.91 0.01", "Ge 0.01 -0.01 2.91", "Ge 2.91 -0.01 0.01"], "highest_saddle": ["Ag 0.00 0.00 0.00", "Ge -0.78 -0.77 -2.29", "Ge 0.78 0.77 2.29", "Ge -0.78 2.29 0.77", "Ge 0.78 -2.29 -0.77", "Ge -2.29 0.78 -0.78", "Ge 2.29 -0.78 0.78", "Ge 2.10 2.10 -2.10", "Ge -2.10 -2.10 2.10", "Ge 0.70 3.58 -0.70", "Ge 0.70 0.70 -3.58", "Ge -0.70 -3.58 0.70", "Ge -0.70 -0.70 3.58", "Ge 3.58 0.70 -0.70", "Ge -3.58 -0.70 0.70"]}, "warnings_in_any_run_including_those_set_aside": {"cutoff_below_recommended": "The cutoff of 420 eV is below the recommended 500 eV.", "lost_moment": "An atom or the cell lost its initial magnetic moment.", "no_starting_moments": "The calculation may have missed a lower-energy magnetic state."}, "run_times": ["a first look at one charge, with several r²SCAN relaxations side by side, in our DFT code (65 atoms): 570 s on 16 vCPUs (AMD EPYC).", "a stretch of the search, which is many r²SCAN relaxations and elastic bands, in our DFT code (65 atoms): 2,953 s on 16 vCPUs (AMD EPYC).", "r²SCAN single point, in our DFT code, 2 runs (65 atoms): 63 to 70 s each on 16 vCPUs (AMD EPYC).", "a stretch of the search, which is many r²SCAN relaxations and elastic bands, in our DFT code (217 atoms): 1,684 s on 32 vCPUs (AMD EPYC).", "r²SCAN single point, at the higher cutoff and on the finer mesh, in our DFT code, 2 runs (217 atoms): 580 to 652 s each on 16 vCPUs (AMD EPYC).", "relaxations in r²SCAN and then in HSE06, in our DFT code (65 atoms): 269 s on 16 vCPUs (AMD EPYC).", "elastic bands in r²SCAN and then in HSE06, with their ends' relaxations, in our DFT code (65 atoms): 952 s on 16 vCPUs (AMD EPYC).", "HSE06 single point, in our DFT code (65 atoms): 198 s on 16 vCPUs (AMD EPYC).", "r²SCAN single points that test a closed shell against spin-polarised states, in our DFT code (217 atoms): 655 s on 32 vCPUs (AMD EPYC).", "r²SCAN and HSE06 single points that test a closed shell against spin-polarised states, in our DFT code, 2 runs (65 atoms): 1,720 to 2,146 s each on 16 vCPUs (AMD EPYC)."]}